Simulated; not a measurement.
{"title": "Later ligand exchange, on β-Si₃N₄(0001) with 6.0 NH₂ and 6.0 NH per nm²: first Ti(NMe₂)₄ binds at N–H and loses NMe₂ as HNMe₂; and in this step the grafted group loses NMe₂ as HNMe₂ to another N–H", "sort": "later ligand exchange", "process": "Steps of this sort occur in a precursor's half-cycle of atomic layer deposition. These molecules and this surface are one of many combinations that were calculated for comparison, and need not be a working process.", "equation": "N–H* + N–Ti(NMe₂)₃* → (N)₂Ti(NMe₂)₂* + HNMe₂", "notation": "A star marks what is bound to the surface. The atoms before a grafted atom count the surface's hydrogens that its ligands have taken, and it may be bonded to more. NMe₂ is dimethylamido.", "surface": "β-Si₃N₄(0001) with 6.0 NH₂ and 6.0 NH per nm², carrying the product of N–H* + Ti(NMe₂)₄ → N–Ti(NMe₂)₃* + HNMe₂. Its Ti atom is bonded to one NH of the face's own", "molecules": ["Ti(NMe₂)₄, tetrakis(dimethylamido)titanium (TDMAT)", "HNMe₂, dimethylamine"], "series": [{"series": "on several surfaces: first Ti(NMe₂)₄ binds at X–H and loses NMe₂ as HNMe₂; and in this step the grafted group loses NMe₂ as HNMe₂ to another X–H", "what_changes": "the surface", "here": "β-Si₃N₄(0001) with 6.0 NH₂ and 6.0 NH per nm²"}, {"series": "on β-Si₃N₄(0001) with 6.0 NH₂ and 6.0 NH per nm²: first M(NMe₂)₄ binds at N–H and loses NMe₂ as HNMe₂; and in this step the grafted group loses NMe₂ as HNMe₂ to another N–H", "what_changes": "the central atom M", "here": "Ti"}, {"series": "on β-Si₃N₄(0001) with 6.0 NH₂ and 6.0 NH per nm²: first TiL₄ binds at N–H and loses L as HL; and in this step the grafted group loses L as HL to another N–H", "what_changes": "the ligand L", "here": "NMe₂"}, {"series": "on β-Si₃N₄(0001) with 6.0 NH₂ and 6.0 NH per nm²: Ti(NMe₂)₄ loses one NMe₂ after another, the first as it arrives from the gas", "what_changes": "the number of ligands already lost", "here": 1}], "method": {"slab": "The slab was cut from the bulk crystal, with five atomic planes. Its lowest layers are held at the bulk's places, and their cut bonds are capped with H. Its top was annealed with the learned potential PET-MAD-S 1.6, and r²SCAN+rVV10 then chose among several forms. The cell has r²SCAN+rVV10's own lattice constants. The crystal's own narrow channels run straight through the slab, to its held back. For this record DFT relaxed all but the 60 held atoms of the slab's 186 (TiSi₄₅C₆H₆₂N₇₂), in a periodic cell of 13.16 by 13.16 Å at 120° (1.50 nm²) that is 25 Å high. Any DFT that went into making the slab beforehand, as for its lattice constants, was done in our DFT code, another plane-wave PAW code.", "dft": "Plane-wave PAW DFT in VASP 6.6.1, with a cutoff of 500 eV, the Γ point alone, Gaussian smearing of 0.01 eV and a dipole correction. Each gas is one molecule in a box, at the same cutoff. The PAW datasets are VASP's C_GW_new, H_GW, N_GW_new, Si and Ti_sv_GW, whose projectors are applied in real space on slabs. Structures were converged on r²SCAN+rVV10's own forces, to 0.03 eV/Å unless a doubt says otherwise, by our optimiser, in which a learned potential only chooses the next point. Each energy is then a single point from a fresh start, with its total moment held at a whole number. Where a closed shell on a slab had orbitals that polarise easily, or a narrow gap, a start with opposed moments was tried too, and a triplet if that won, if the gap was narrow or, in r²SCAN+rVV10, if one atom had filled and empty levels close together. A molecule with a small gap was tried at other total moments. Other methods began from r²SCAN+rVV10's moments, and on a slab kept an open shell's total. The lowest state is given, and that search can miss a lower one. The values in HSE06-D3(BJ), rev-vdW-DF2 and RPBE are such single points on r²SCAN+rVV10's structures, and not those methods' own minima or saddles. RPBE has no dispersion term, so can put a state that dispersion binds, as it does a large adsorbed molecule, far too high. Short launches in RPBE start each run, seed its spins, and print the charges of r²SCAN+rVV10's orbitals, which they then hold still. Their energies and forces, of which VASP can warn, aren't used.", "search": "Paths were searched with the potential PET-MAD (PET-MAD-S 1.6, learned from r²SCAN without spin), with D3(BJ) added. From 21 choices of reacting atoms it relaxed 224 poses with the bonds half made, tried to climb from 32 of them to saddles, and drove the bonds from 20 other starts, and found 44 paths, repeats included. The choices were of these sorts: at an NH bonded to two Si, with that group's own hydrogen; at an NH₂ bonded to one Si, with that group's own hydrogen; at an NH bonded to two Si, with the proton of a neighbour, an NH₂ bonded to one Si; at an NH₂ bonded to one Si, with the proton of a neighbour, an NH bonded to two Si. A second learned potential made 188 further searches for saddles. 6 of the lowest paths were then tried in DFT. The record gives one that runs downhill from the gas if there is one, and otherwise the lowest, preferring those without side reactions. Each saddle has a negative curvature in DFT, and was followed down on both sides. A lower path, or another reaction altogether, may exist.", "clusters": "A value “on a cluster” is the slab's in HSE06-D3(BJ), plus the named method's less HSE06-D3(BJ)'s on C2H22N8Si3Ti, which is cut from each structure around the reacting atoms, with H on its 12 cut bonds. A gas is its own cluster. Those runs are PySCF's, all-electron and scalar-relativistic (X2C), with density fitting and no counterpoise correction. The functionals are in x2c-TZVPPall with added diffuse functions, and the VV10 and rVV10 terms are evaluated on densities that were converged without them. Whatever the cluster leaves out, such as most of a molecule's binding by dispersion, stays the hybrid's. As a test of the cut, the change from r²SCAN+rVV10 to HSE06-D3(BJ) in the barrier differs by 0.02 eV between cluster and slab, or 2% of that value. In six other cases, ωB97M-V's values on a cluster lay a mean 0.07 eV (6%) from its values on the whole slab in our DFT code, mostly binding more, and 0.19 eV (25%) for one adsorption.", "zero_point_terms": "They are harmonic, from the vibrations of 18 atoms at and around the reacting bonds, with all the others held. Each is for r²SCAN+rVV10's own states, and needn't suit a method whose value is between others. DFT's are from central differences of 0.03 Å, which soften the turning of an X–H, so that a free H₂'s or HF's reads up to about 200i cm⁻¹. "}, "known_errors": ["This sort of step missed our check against measurements. Against 4 measured apparent activation energies, of silanes with silica's OH and of water with Al–CH₃, with zero-point terms added, r²SCAN+rVV10 was off by 0.27 eV on average (31% of their mean size), and too low in 2. On the same structures the error was 0.26 eV (30%) in HSE06-D3(BJ), 0.28 eV (33%) in rev-vdW-DF2, 0.48 eV (56%) in RPBE. Of 5 differences over 0.3 eV between those cases, r²SCAN+rVV10 had the right sign in 3, and was off by 0.45 eV (55%) on average. One reference was measured in supercritical CO₂, and one is our slope through two measured rates. No barrier of a metal precursor, or on a nitride, was checked. As a rough test of energies, one molecule's ligand exchanges in r²SCAN+rVV10 released this share of a whole cycle's measured heat, which includes the film's condensation: 72% for Al₂O₃. These checks, and any counts of repeated searches, are from calculations in our DFT code, another code. On our DFT code's structures for 81 cases, VASP's barriers and energies differed from that code's by a mean 0.016 eV in r²SCAN+rVV10 (1.4% of their mean size), by 0.009 eV or less in HSE06-D3(BJ) and RPBE (under 1%), and by 0.031 eV in rev-vdW-DF2 (3%). In the 38 quickest of 64 cases that were repeated whole, r²SCAN+rVV10's values differed by a median 0.013 eV (1%). But three of those searches ended with another path or site, and had values up to fourfold, or 1.5 eV, apart.", "In 97 random steps of this kind, searched with one potential, a second search with twice the tries found a path more than 0.1 eV lower, or one with no barrier, in 16, where barriers averaged 0.9 eV. Three slower ones hadn't ended, and neither search can find a mechanism that wasn't among its routes.", "In our DFT code, a finer k-mesh moved barriers and reaction energies by under 0.01 eV on average (under 1%), and by 0.17 eV at most.", "Energies are electronic ones, extrapolated to no smearing, with no zero-point, thermal or entropy terms and no spin–orbit coupling. They hold for this slab and coverage, and the slab's size wasn't varied for this case."], "doubts": ["Some of these results are doubtful; see the notes after them."], "reacting_bonds": {"site_and_mechanism": "at an NH₂ bonded to one Si, with that group's own hydrogen", "bonds_to_form": ["H146–N179", "Ti159–N142"], "bonds_to_break": ["N142–H146"], "bonds_free_to_break_or_stay": ["Ti159–N179"]}, "outcome": "One saddle was found on the path.", "values": [{"quantity": "barrier", "definition": "The energy of the saddle less that of the surface before the step. The path itself starts 0.09 eV above the latter, and no barrier between those two was calculated.", "eV": {"r²SCAN+rVV10": 1.15, "HSE06-D3(BJ)": 1.24, "rev-vdW-DF2": 1.11, "RPBE": 1.53, "ωB97M-V on a cluster": 1.29}, "agreement": "The slab's 3 methods with dispersion span 0.13 eV, or 11% of r²SCAN+rVV10's value.", "zero_point_term_to_add_eV": {"r²SCAN+rVV10": -0.12}}, {"quantity": "reverse barrier", "definition": "The energy of the saddle less that of the path's end.", "eV": {"r²SCAN+rVV10": 0.87, "HSE06-D3(BJ)": 1.03, "rev-vdW-DF2": 0.91, "RPBE": 1.47, "ωB97M-V on a cluster": 1.12}, "agreement": "The slab's 3 methods with dispersion span 0.16 eV, or 18% of r²SCAN+rVV10's value.", "zero_point_term_to_add_eV": {"r²SCAN+rVV10": -0.09}}, {"quantity": "reaction energy", "definition": "The energy of the products apart less that of the surface before the step. It's negative where the step releases energy. The surface after was relaxed from this path's end, and may not be in its lowest form.", "eV": {"r²SCAN+rVV10": 0.67, "HSE06-D3(BJ)": 0.6, "rev-vdW-DF2": 0.57, "RPBE": -0.06, "ωB97M-V on a cluster": 0.55}, "agreement": "The slab's 3 methods with dispersion agree on the sign, and span 0.10 eV, or 15% of r²SCAN+rVV10's value. RPBE, without dispersion, has the opposite sign to r²SCAN+rVV10.", "zero_point_term_to_add_eV": {"r²SCAN+rVV10": -0.04}}, {"quantity": "reaction energy to the lowest product found", "definition": "The same equation's energy, to the lowest product of a separate search over sites and conformers, which a learned potential proposed and DFT relaxed. No path to that product was calculated. This case's series take this value. Its route or site, before it relaxed: at an NH₂ bonded to one Si, with the proton of a neighbour, an NH bonded to two Si. In it N101 is bonded to H146, Si65 and Si89; N142 is bonded to H148, Si89 and Ti159; H146 is bonded to N101; Ti159 is bonded to N179, N170, N134, N142, N95 and Si89.", "eV": {"r²SCAN+rVV10": 0.55, "HSE06-D3(BJ)": 0.49, "rev-vdW-DF2": 0.46, "RPBE": -0.16}, "agreement": "The slab's 3 methods with dispersion agree on the sign, and span 0.09 eV, or 16% of r²SCAN+rVV10's value. RPBE, without dispersion, has the opposite sign to r²SCAN+rVV10."}, {"quantity": "reaction energy before anything leaves", "definition": "The energy of the path's end less that of the surface before the step.", "eV": {"r²SCAN+rVV10": 0.28, "HSE06-D3(BJ)": 0.2, "rev-vdW-DF2": 0.2, "RPBE": 0.06, "ωB97M-V on a cluster": 0.17}, "agreement": "The slab's 3 methods with dispersion agree on the sign, and span 0.08 eV, or 29% of r²SCAN+rVV10's value. RPBE, without dispersion, has the same sign as r²SCAN+rVV10.", "zero_point_term_to_add_eV": {"r²SCAN+rVV10": -0.03}}, {"quantity": "desorption energy of what leaves", "definition": "The energy of the products apart less that of the path's end. It includes the surface's relaxation afterwards, and no barrier to it was searched for.", "eV": {"r²SCAN+rVV10": 0.39, "HSE06-D3(BJ)": 0.4, "rev-vdW-DF2": 0.37, "RPBE": -0.12, "ωB97M-V on a cluster": 0.38}, "agreement": "The slab's 3 methods with dispersion agree on the sign, and span 0.03 eV, or 8% of r²SCAN+rVV10's value. RPBE, without dispersion, has the opposite sign to r²SCAN+rVV10.", "zero_point_term_to_add_eV": {"r²SCAN+rVV10": -0.02}}], "rate_constants": {"about": "log₁₀ of rates in s⁻¹ over one saddle at one site, by harmonic transition-state theory. Each takes its method's energies, and r²SCAN+rVV10's quantum vibrations of the atoms that the zero-point terms cover, with those under 50 cm⁻¹ raised to that. The spread is that of the methods with dispersion. It isn't the whole error, since tunnelling, other paths, anharmonic motion and the other atoms' entropy are left out. None is given where a barrier is too low for the theory, or from a molecule that the method binds by under 3kT. They haven't been checked against measurements, and aren't rates of growth or etching.", "tables": [{"of": "From the surface before the step over the saddle.", "rates": [{"celsius": 100, "log10_per_second": {"r²SCAN+rVV10": -1.3, "HSE06-D3(BJ)": -2.5, "rev-vdW-DF2": -0.8, "RPBE": -6.5, "ωB97M-V on a cluster": -3.2}, "spread_in_decades": 2.4}, {"celsius": 200, "log10_per_second": {"r²SCAN+rVV10": 1.7, "HSE06-D3(BJ)": 0.7, "rev-vdW-DF2": 2.1, "RPBE": -2.4, "ωB97M-V on a cluster": 0.2}, "spread_in_decades": 1.9}, {"celsius": 300, "log10_per_second": {"r²SCAN+rVV10": 3.6, "HSE06-D3(BJ)": 2.8, "rev-vdW-DF2": 3.9, "RPBE": 0.2, "ωB97M-V on a cluster": 2.4}, "spread_in_decades": 1.5}, {"celsius": 400, "log10_per_second": {"r²SCAN+rVV10": 5.0, "HSE06-D3(BJ)": 4.3, "rev-vdW-DF2": 5.3, "RPBE": 2.1, "ωB97M-V on a cluster": 3.9}, "spread_in_decades": 1.4}]}, {"of": "Backwards from the path's end over the saddle. The molecule can desorb instead, so this doesn't rank gases by how readily they react.", "rates": [{"celsius": 100, "log10_per_second": {"r²SCAN+rVV10": 0.5, "HSE06-D3(BJ)": -1.7, "rev-vdW-DF2": 0.0, "RPBE": null, "ωB97M-V on a cluster": -2.8}, "spread_in_decades": 3.3}, {"celsius": 200, "log10_per_second": {"r²SCAN+rVV10": 2.7, "HSE06-D3(BJ)": 1.0, "rev-vdW-DF2": 2.2, "RPBE": null, "ωB97M-V on a cluster": 0.1}, "spread_in_decades": 2.6}, {"celsius": 300, "log10_per_second": {"r²SCAN+rVV10": 4.1, "HSE06-D3(BJ)": 2.7, "rev-vdW-DF2": 3.7, "RPBE": null, "ωB97M-V on a cluster": 1.9}, "spread_in_decades": 2.2}, {"celsius": 400, "log10_per_second": {"r²SCAN+rVV10": 5.1, "HSE06-D3(BJ)": 3.9, "rev-vdW-DF2": 4.8, "RPBE": null, "ωB97M-V on a cluster": 3.3}, "spread_in_decades": 1.8}]}]}, "notes": ["HSE06-D3(BJ)'s exact exchange is on VASP's coarser grid (PRECFOCK = Fast). "], "states": {"about": "All of these are r²SCAN+rVV10's, unless a key names another method. An atom's number is its place in the cell, and a bonded neighbour is any atom within about 1.3 times the sum of the covalent radii, which at a saddle can be a mere contact. Energies count from the surface before the step, with any arriving gas far away. An imaginary wavenumber is from DFT's curvature along a direction that the optimiser's model gave, so its size is roughly a lower limit. Stiff vibrations are the harmonic ones above 1300 cm⁻¹, of the atoms around the reacting bonds alone. A slab's gap and edges are those of the whole thin slab at its k-points, surface states and underside included, so they aren't the material's own. Where a molecule has no bound empty level, its LUMO is a state of its box. The dipole is the whole cell's, and is positive where its positive end is on top. Bader's charges are from VASP's smooth valence density, in basins that critic2 found, and in tests lay up to 0.23 e from those of our DFT code (about 6% of Si's, and 10% of H's). ", "in_order": [{"state": "the surface before the step", "is": "a minimum", "energy_eV": 0.0, "lengths_Å": {"H146–N179": 4.43, "Ti159–N142": 4.38, "N142–H146": 1.02, "Ti159–N179": 1.9}, "bonded_neighbours_Å": {"N142": "H148 1.01, H146 1.02, Si89 1.72", "H146": "N142 1.02", "Ti159": "N179 1.90, N170 1.91, N134 1.93, N161 1.95", "N179": "C178 1.44, C180 1.46, Ti159 1.90"}, "bader_charges_e": {"N142": -1.68, "H146": 0.45, "Ti159": 2.06, "N179": -1.25}, "gap_eV": {"r²SCAN+rVV10": 2.84, "HSE06-D3(BJ)": 3.93}, "band_edges_from_the_vacuum_eV": {"r²SCAN+rVV10": {"highest_filled": -4.21, "lowest_empty": -1.38}, "HSE06-D3(BJ)": {"highest_filled": -4.82, "lowest_empty": -0.89}}, "dipole_e_Å": 0.78}, {"state": "the path's start", "is": "a minimum", "energy_eV": 0.09, "lengths_Å": {"H146–N179": 3.74, "Ti159–N142": 4.33, "N142–H146": 1.01, "Ti159–N179": 1.92}}, {"state": "the saddle", "is": "a saddle", "energy_eV": 1.15, "lengths_Å": {"H146–N179": 1.33, "Ti159–N142": 2.4, "N142–H146": 1.25, "Ti159–N179": 2.29}, "angles_deg": {"N142–H146–N179": 149, "Ti159–N179–H146": 73, "H146–N142–Ti159": 69, "N179–Ti159–N142": 64}, "imaginary_wavenumber_per_cm": 1043, "bonded_neighbours_Å": {"N142": "H148 1.02, H146 1.25, Si89 1.70, Ti159 2.40", "H146": "N142 1.25, N179 1.33", "Ti159": "N161 1.91, N170 1.94, N134 1.99, N179 2.29, N142 2.40, N95 2.62", "N179": "H146 1.33, C178 1.45, C180 1.46, Ti159 2.29"}, "bader_charges_e": {"N142": -1.78, "H146": 0.49, "Ti159": 2.08, "N179": -1.25}, "gap_eV": {"r²SCAN+rVV10": 2.48, "HSE06-D3(BJ)": 3.6}, "dipole_e_Å": 0.53, "other_bonds_since_the_reactants": "N95–Ti159 formed"}, {"state": "the path's end", "is": "a minimum", "energy_eV": 0.28, "lengths_Å": {"H146–N179": 1.02, "Ti159–N142": 2.01, "N142–H146": 3.24, "Ti159–N179": 4.62}, "bonded_neighbours_Å": {"N142": "H148 1.01, Si89 1.71, Ti159 2.01", "H146": "N179 1.02", "Ti159": "N161 1.92, N170 1.92, N134 1.97, N142 2.01, N95 2.44", "N179": "H146 1.02, C180 1.45, C178 1.45"}, "bader_charges_e": {"N142": -1.74, "H146": 0.43, "Ti159": 2.07, "N179": -1.15}, "gap_eV": {"r²SCAN+rVV10": 2.89, "HSE06-D3(BJ)": 4.02}, "dipole_e_Å": 0.57, "other_bonds_since_the_reactants": "N95–Ti159 formed"}, {"state": "the surface after the step", "is": "a minimum", "lengths_Å": {"Ti159–N142": 2.01}, "stiff_vibrations_per_cm": [3522, 3543], "bonded_neighbours_Å": {"N142": "H148 1.01, Si89 1.71, Ti159 2.01", "Ti159": "N161 1.92, N170 1.93, N134 1.97, N142 2.01, N95 2.44"}, "bader_charges_e": {"N142": -1.75, "Ti159": 2.07}, "gap_eV": {"r²SCAN+rVV10": 2.8, "HSE06-D3(BJ)": 3.95}, "band_edges_from_the_vacuum_eV": {"r²SCAN+rVV10": {"highest_filled": -4.4, "lowest_empty": -1.6}, "HSE06-D3(BJ)": {"highest_filled": -5.0, "lowest_empty": -1.05}}, "dipole_e_Å": 0.62, "other_bonds_since_the_reactants": "N95–Ti159 formed"}, {"state": "the leaving gas", "is": "a molecule of C₂H₇N", "lengths_Å": {"H146–N179": 1.01}, "bonded_neighbours_Å": {"H146": "N179 1.01", "N179": "H146 1.01, C180 1.45, C178 1.45"}, "bader_charges_e": {"H146": 0.4, "N179": -1.12}, "homo_lumo_gap_eV": {"r²SCAN+rVV10": 5.14, "HSE06-D3(BJ)": 5.61}}]}, "structures": {"about": "Positions in Å of the reacting groups and the atoms that hold them, with the vacuum along +z. The slab is periodic in its plane, so two bonded atoms may be printed a cell apart. The minima and saddles are r²SCAN+rVV10's.", "the path's start": "Si89 10.48 0.21 13.04; N95 8.77 0.00 13.18; N134 8.53 -2.46 14.48; N142 11.04 0.94 14.49; H146 10.43 1.55 15.01; H148 11.97 1.34 14.43; Ti159 8.74 -2.19 16.40; N161 10.51 -2.56 16.98; N170 7.76 -3.56 17.31; C178 6.84 -0.27 17.77; N179 8.07 -0.51 17.04; C180 8.99 0.60 17.12; H181 6.16 -1.11 17.68; H182 7.03 -0.09 18.84; H183 6.32 0.63 17.39; H184 9.93 0.35 16.61; H185 8.58 1.51 16.65; H186 9.23 0.85 18.17", "the saddle": "Si89 10.51 0.21 13.02; N95 8.77 0.04 13.24; N134 8.79 -2.10 14.56; N142 10.92 0.75 14.58; H146 10.22 1.47 15.33; H148 11.91 0.87 14.76; Ti159 9.27 -0.57 15.74; N161 10.39 -1.48 17.00; N170 7.64 -0.71 16.78; C178 8.53 2.66 16.65; N179 9.49 1.60 16.43; C180 10.54 1.74 17.43; H181 7.76 2.67 15.87; H182 8.01 2.57 17.62; H183 9.02 3.65 16.65; H184 11.39 1.08 17.21; H185 10.93 2.77 17.46; H186 10.20 1.49 18.45", "the path's end": "Si89 10.49 0.25 13.00; N95 8.76 0.00 13.18; N134 8.70 -2.13 14.56; N142 10.65 0.84 14.59; H146 11.15 3.78 15.84; H148 11.52 1.16 14.99; Ti159 9.47 -0.54 15.45; N161 10.84 -1.20 16.63; N170 8.17 0.13 16.70; C178 10.20 4.41 17.52; N179 11.13 3.54 16.83; C180 12.47 3.62 17.38; H181 9.20 4.30 17.09; H182 10.14 4.11 18.57; H183 10.47 5.48 17.49; H184 13.15 3.01 16.78; H185 12.87 4.65 17.44; H186 12.46 3.21 18.40"}, "notes_on_the_results": {"doubts": ["The step draws N134 and N142, which are to hold Ti159, from 4.3 to 3.5 Å apart. Its energies include any strain of that, and may be far lower at a closer pair."]}, "run_times": ["search for the lowest product with the learned potential PET-MAD and D3(BJ), 2 runs (186 to 196 atoms): 805 to 1,886 s each on 16 vCPUs (AMD EPYC).", "first guesses at the step's saddles with the learned potential PET-MAD and D3(BJ), 2 runs (186 to 196 atoms): 1,517 to 1,939 s each on 16 vCPUs (AMD EPYC).", "relaxations with a learned potential, and not DFT, 2 runs (176 to 186 atoms): 26 to 61 s each on one shared H100.", "checks of the proposed structures with the learned potential PET-MAD and D3(BJ), 3 runs (186 to 196 atoms): 99 to 331 s each on 8 vCPUs (AMD EPYC).", "search for the step's paths with the learned potential PET-MAD and D3(BJ) (186 atoms): 5,452 s on 16 vCPUs (Intel Xeon).", "searches for saddles and their ends with a learned potential, and not DFT, 3 runs (186 atoms): 49 to 160 s each on one shared H100.", "single points of a molecule or a capped cluster in HSE06-D3(BJ), ωB97M-V, r²SCAN+rVV10, in a triple-zeta basis, in PySCF, 4 runs (26 to 36 atoms): 243 to 438 s each on 16 vCPUs (AMD EPYC).", "single points of a molecule or a capped cluster in HSE06-D3(BJ), ωB97M-V, r²SCAN+rVV10, in a triple-zeta basis, in PySCF (10 atoms): 29 s on 8 vCPUs (AMD EPYC)."]}